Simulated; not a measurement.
{"step": "MoBr* → Mo* + Br*", "face": "tetragonal MoSi₂(110)", "about": "Part of a network of reactions for the thermal atomic layer deposition of MoSi2 on itself. The slab was cut from the crystal at rev-vdW-DF2's lattice (a = 3.215, c = 7.867 Å), and is 6.8 Å thick, with its lowest 50% of atoms held and Mo and Si outermost. In rev-vdW-DF2 its surface energy is 8% above that of the lowest face that was tried, (112), at chemical potentials midway between those of the film's equilibria with its two neighbouring solids. In rev-vdW-DF2's tests of this slab with Cl, CO and an adatom, a finer k-mesh than the energies' moved an energy of adsorption by up to 0.005 eV (0.2%), a wider cell (where the site was the same) by 0.007 eV (0.3%), and more held layers by 0.04 eV (2.1%), where the percentages are of those energies' mean size. The film is taken to be this form of the crystal, though it may grow in another, or be amorphous.", "method": "Plane-wave PAW DFT in our DFT code. rev-vdW-DF2 made the structures and vibrations, from starts that learned potentials proposed, and r²SCAN+rVV10, optB88-vdW and RPBE are single points on those structures. optB88-vdW is close kin to rev-vdW-DF2, so their agreement shows little, and RPBE has no dispersion, so it binds large fragments too weakly. A star marks what is adsorbed. Each fragment is alone in its cell on a clean face, where a film that grows is crowded and rough. Energies are electronic, with no zero-point energy unless they say so. The slab is Mo28Si56, with its lowest 42 atoms held, in a cell of 1.25 nm² by 22.5 Å, with a dipole correction. Its k-mesh is 2×2 shifted for structures and 3×3 for energies, which are extrapolated from a Gaussian smearing of 0.2 eV. Each energy had a search for lower electronic states. rev-vdW-DF2's also tested for a magnet, and the other methods have spin only where it found one. Wavenumbers are with the slab held still, so by the reduced mass the stretch of a bond to one of its atoms is too low, by up to about half where that atom is much the lighter. Reactants and products are each at their lowest found, and apart, from runs that aren't among those timed here. Atoms count as bonded within 1.22 times the sum of their covalent radii plus 0.1 Å, and hollows of different stacking aren't told apart.", "search": "The learned potential PET-MAD began 18 scans and 40 guesses with the bonds half made, and refined the lowest, which it also tried at 24 other places. Another learned potential climbed from 32 copies of the lowest tops. DFT tried 3 of the lowest paths, and a lower one may exist. Moves between sites and conformers are taken to be faster than the step. One calculator jumped between all these structures, which is the likely cause of any warning on its trajectory's energy.", "known_errors": ["Against 15 barriers of small molecules on Ru, Rh, Ir and NiAl, derived from measurements (three are those of functionals that match molecular beams, one of them RPBE), the mean absolute error was 0.41 eV (46% of the mean size) in rev-vdW-DF2, 0.50 (55%) in r²SCAN+rVV10, 0.35 (39%) in optB88-vdW and 0.16 (18%) in RPBE. On average rev-vdW-DF2 put the 7 from the gas 0.56 eV (77%) too low, the 5 splittings on the surface 0.29 eV (31%) too low and the 3 recombinations 0.28 eV (22%) too high. In rev-vdW-DF2, 29 differences between them of over 0.2 eV (0.87 on average) were 58% off, and 86% had the right sign. So rev-vdW-DF2 missed our pass mark (0.2 eV and 25%, with differences under 50% off and 85% right in sign). RPBE met it. Trends between faces are barely tested. No measured case had a halogen, a precursor or a large ligand, or was on Mo or a silicide.", "In all 26 whole reactions that were checked against tabulated enthalpies (of metal halides, carbonyls and RuO₄), all four methods put the way from the gaseous precursor to the film too far uphill, by a mean 1.6 to 1.9 eV a molecule (47% to 57% of the mean size). Their spread doesn't show this error, and how it's shared among the steps is unknown.", "A random 162 steps were searched again on PET-MAD alone, about three times as hard and from another seed. In rev-vdW-DF2 its top was over 0.1 eV lower (about 14% of a typical barrier) in 24, and that much higher in 11. Only 10 of the lower ones were converged saddles that lead to the products, and those were at most 0.5 eV lower.", "As a test of the program alone, VASP made r²SCAN+rVV10 single points on the same structures for 1099 steps of smaller fragments without spin. Its barriers differed from our DFT code's by a mean 0.004 eV (0.6% of their mean size), and by at most 0.03."], "outcome": "The top is a saddle that was converged on DFT's forces, with a negative curvature along its mode. DFT relaxations from its two sides gave the structures before and after it. Those could stop at 0.05 eV/Å, so either may be a shelf and no true minimum.", "top_above_the_reactants_eV": {"rev-vdW-DF2": 0.83, "r²SCAN+rVV10": 0.9, "optB88-vdW": 0.84, "RPBE": 1.0, "range": "0.17 eV, 19% of their mean size (0.07 eV without RPBE)"}, "reaction_energy_eV": {"rev-vdW-DF2": 0.62, "r²SCAN+rVV10": 0.75, "optB88-vdW": 0.63, "RPBE": 0.83, "range": "0.21 eV, 30% of their mean size (0.13 eV without RPBE)", "signs": "agree"}, "rates": {"about": "By transition-state theory, at kT/h over the highest in free energy of the top and the two sides, with no tunnelling, diffusion or count of equivalent paths. Where two fragments meet, a constant is per site, and is to be multiplied by both coverages. The adsorbate's atoms vibrate harmonically on a rigid slab, with imaginary modes and those under 50 cm⁻¹ raised to that, which understates the entropy of what is loosely bound.", "°C": [200, 300, 400], "forward": {"rev-vdW-DF2_zero_point_change_to_the_top_eV": -0.01, "rev-vdW-DF2_prefactor_over_the_top_at_300_°C_per_s": "4.1e+12", "log10_rate_constant_per_s": {"rev-vdW-DF2": [3.9, 5.4, 6.5], "r²SCAN+rVV10": [3.2, 4.8, 6.0], "optB88-vdW": [3.8, 5.3, 6.4], "RPBE": [2.0, 3.9, 5.2], "range": [1.9, 1.5, 1.3], "range_without_RPBE": [0.7, 0.6, 0.5]}}, "backward": {"rev-vdW-DF2_zero_point_change_to_the_top_eV": -0.01, "rev-vdW-DF2_prefactor_over_the_top_at_300_°C_per_s": "3.3e+12", "log10_rate_constant_per_s": {"rev-vdW-DF2": [10.3, 10.7, 11.0], "r²SCAN+rVV10": [11.0, 11.3, 11.5], "optB88-vdW": [10.3, 10.7, 11.0], "RPBE": [10.7, 11.1, 11.3], "range": [0.7, 0.6, 0.5], "range_without_RPBE": [0.7, 0.6, 0.5]}}}, "in_rev-vdW-DF2": {"apart": {"MoBr*": "Mo to 1 Mo and 2 Si", "Mo*": "Mo to 2 Mo and 2 Si", "Br*": "Br to 1 Mo"}, "along_the_path": {"before": {"eV_against_the_top_on_the_structures_mesh": -0.68, "parting_Mo1–Br2_Å": 2.45, "bonded": "Mo to 1 Mo and 3 Si"}, "top": {"eV_against_the_top_on_the_structures_mesh": 0.0, "parting_Mo1–Br2_Å": 4.88, "bonded": "Mo to 1 Mo and 3 Si; Br to 1 Mo"}, "after": {"eV_against_the_top_on_the_structures_mesh": -0.1, "parting_Mo1–Br2_Å": 5.49, "bonded": "Mo to 1 Mo and 2 Si; Br to 1 Mo"}}, "at_the_top": {"bonds_to_the_slab_Å": {"Mo1–Mo(s)": [2.34], "Mo1–Si(s)": [2.35, 2.61, 2.91], "Br2–Mo(s)": [2.57]}, "bader_charge_e": -0.51, "bader_charges_e": {"Mo1": 0.02, "Br2": -0.53}, "work_function_eV": {"clean": 4.45, "with_it": 4.59}, "d_band_centre_of_the_bonded_atoms_when_clean_eV": -0.11, "moment_of_the_cell_μB": 0.59, "largest_move_of_a_slab_atom_Å": 0.3, "wavenumbers_cm-1": "33 37 45 149 161 235", "structure_Å": "Mo1 0.00 0.00 1.73; Br2 -3.87 -2.85 2.58; Si(s) -2.25 -0.89 0.11; Si(s) 2.03 0.59 0.19; Si(s) -0.59 1.33 -0.12; Mo(s) 0.33 -1.45 -0.08; Mo(s) -3.95 -2.89 0.01"}}, "doubts": ["Some of these results are doubtful; see the notes after them."], "notes_on_the_results": {"doubts": ["On a rigid slab the saddle has no imaginary mode, so its lowest one is left out of the rates."]}, "run_times": ["a search for a fragment's poses with the learned potential PET-MAD (86 atoms): 188 s on 16 vCPUs (Intel Xeon).", "a search for a step's saddles with the learned potential PET-MAD (86 atoms): 1,021 s on 16 vCPUs (AMD EPYC).", "rev-vdW-DF2 search for a saddle and its ends in our DFT code, with the learned potential PET-MAD choosing the steps, 2 runs (86 atoms): 1,420 to 2,268 s each on 16 vCPUs (AMD EPYC, Intel Xeon).", "rev-vdW-DF2 relaxation of a slab in our DFT code (84 atoms): 23 s on 16 vCPUs (AMD EPYC).", "rev-vdW-DF2 single point on a slab in our DFT code, with a search for lower electronic states, 3 runs (84 to 86 atoms): 35 to 324 s each on 16 vCPUs (AMD EPYC, Intel Xeon).", "r²SCAN+rVV10 single point on a slab in our DFT code, with a search for lower electronic states, 2 runs (84 to 86 atoms): 251 to 684 s each on 16 vCPUs (Intel Xeon).", "optB88-vdW single point on a slab in our DFT code, with a search for lower electronic states, 2 runs (84 to 86 atoms): 63 to 162 s each on 16 vCPUs (AMD EPYC, Intel Xeon).", "RPBE single point on a slab in our DFT code, with a search for lower electronic states, 2 runs (84 to 86 atoms): 101 to 215 s each on 16 vCPUs (Intel Xeon).", "searches for saddles and their ends with a learned potential, and not DFT (86 atoms): 21 s on one shared H100.", "rev-vdW-DF2 force constants of an adsorbate by finite differences in our DFT code (86 atoms): 445 s on 16 vCPUs (Intel Xeon)."]}